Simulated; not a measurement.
{"formula": "Rb2KRhH6", "space_group": "Fm-3m", "property": "elastic stiffness", "method": {"name": "r²SCAN, from the stresses under strains of about 1% with the atoms relaxed, at 0 K", "program": "dft", "known_error": "In our tests of r²SCAN on semiconductors and insulators without moments, the bulk modulus was typically 6% from the measured one (167 crystals), and the shear modulus 4%, mostly too high (57)."}, "notes": ["The constants are the independent ones, in Voigt's notation.", "The first three moduli are a polycrystal's, as Hill's means of Reuss's and Voigt's bounds, and they give the sound speeds and the Debye temperature. The hydrostatic bulk modulus is a single crystal's, in the limit of zero pressure. The minimum conductivity is Cahill's estimate of what vibrations alone would carry in the same solid fully disordered, at high temperature, and isn't the crystal's.", "An elastically stable crystal can still have unstable vibrations.", "The remaining notes are on the crystal's structure and ground state.", "The gap in r²SCAN is typically 20 to 30% too narrow, by our tests."], "values": {"bulk_modulus_GPa": 26.4, "shear_modulus_GPa": 17.1, "young_modulus_GPa": 42.2, "poisson_ratio": 0.23, "elastically_stable": true, "elastic_constants_GPa": {"C11": 50.0, "C12": 14.6, "C44": 16.7}, "density_g_per_cm3": 3.39, "hydrostatic_bulk_modulus_GPa": 26.4, "bulk_modulus_bounds_GPa": [26.4, 26.4], "shear_modulus_bounds_GPa": [17.1, 17.1], "universal_anisotropy_index": 0.0, "bulk_over_shear_modulus": 1.55, "young_moduli_along_x_y_z_GPa": [43.4, 43.4, 43.4], "linear_compressibilities_along_x_y_z_per_TPa": [12.6, 12.6, 12.6], "longitudinal_sound_speed_km_per_s": 3.81, "transverse_sound_speed_km_per_s": 2.25, "mean_sound_speed_km_per_s": 2.49, "debye_temperature_K": 296, "minimum_lattice_thermal_conductivity_W_per_m_K": 0.74}, "structure": {"cell": {"a": 8.55}, "sites": [["Rb", "8c", 0.25, 0.25, 0.25], ["K", "4a", 0, 0, 0], ["Rh", "4b", 0.5, 0.5, 0.5], ["H", "24e", 0.3047, 0, 0]], "relaxed_in": "r²SCAN", "starting_structure": "a calculated one from the Alexandria database"}, "ground_state": {"method": "r²SCAN", "program": "dft", "energy_above_hull_meV_per_atom": 0, "magnetic_order": "none"}, "run_times": {"this_property": ["r²SCAN relaxation in a fixed cell for the elastic constants, 2 runs (10 atoms, 5×5×5 k-mesh, 4 steps): 13 to 14 s each on 4 vCPUs (Intel Xeon)."]}}